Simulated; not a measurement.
{"formula": "BeCdGe2P4", "space_group": "I-4", "property": "point defect", "of": {"defect": "Be vacancy"}, "method": {"name": "r²SCAN supercell at one k-point, searched from several starting structures in PBEsol, corrected for its size, and set against HSE06's band edges", "program": "VASP 6.6.1, with our DFT code for the band edges and the permittivity, and pydefect 0.10.1 for the correction"}, "notes": ["Charges from +2 to −2 were calculated, in a supercell of 48 atoms whose images lie 10.1 Å apart. There, at one mean-value k-point, away from Γ, VASP relaxed 17 defect structures with PBEsol, and then, with r²SCAN, the best at each charge that the defect held. A relaxation stops, often at its first step in the second functional, once it is predicted to gain under 4 meV more in the first or 8 meV in the second, and that gain is counted. One that runs out of steps may have up to 50 meV left. The size correction (after Kumagai and Oba) uses a static permittivity of 12.0 to 12.4 by axis.", "At a charge of 0 or above, the vacancy's holes can bond the anions around it in many ways. So further starting structures brought those anions together, or moved one towards the empty site. The most promising new structures, if any, were also relaxed in r²SCAN, and count where it finds them clearly lower. A still lower one isn't ruled out.", "The remaining notes are on the crystal's structure and ground state.", "The gap in r²SCAN is typically 20 to 30% too narrow, by our tests."], "caution": "Some of these results are doubtful; see the notes after them.", "values": {"host_band_gap_eV": 1.72, "stable_charges": [1, 0, -2], "further_charges_may_be_stable": true, "transition_levels": [{"charges": "+1/0", "above_valence_band_eV": 0.17, "below_conduction_band_eV": 1.54}, {"charges": "0/-2", "above_valence_band_eV": 0.71, "below_conduction_band_eV": 1.01}], "formation_energy_with_fermi_level_at_valence_band_top_eV": {"+1": 1.38, "0": 1.55, "-1": 2.5, "-2": 2.97}, "formation_energy_with_fermi_level_in_mid_gap_eV": 1.25, "growth_for_these_energies": {"favours_the_defect": "most", "chemical_potentials_from_elements_at_0_K_eV": {"Be": -1.29}, "in_equilibrium_with": ["the phases into which the crystal would decompose, in its place", "solid BeGeP₂ from the Materials Project", "solid CdGeP₂ from the Materials Project", "solid CdP₄ from the Materials Project", "solid GeP from the Materials Project"]}, "opposite_growth": {"chemical_potentials_from_elements_at_0_K_eV": {"Be": -0.72}, "in_equilibrium_with": ["the phases into which the crystal would decompose, in its place", "elemental Ge", "solid BeGeP₂ from the Materials Project", "solid CdGeP₂ from the Materials Project", "solid Cd₃P₂ from the Materials Project"], "adds_to_formation_energy_eV": 0.57}, "unpaired_electrons": {"+1": 1, "0": 0, "-2": 0}, "capture_of_a_carrier": {"charge_before": -1, "captures": "hole", "zero_phonon_line_eV": 0.95, "relaxation_energy_eV": 0.26, "mean_phonon_energy_meV": null, "huang_rhys_factor": null, "classical_barrier_to_nonradiative_capture_eV": null, "emission_peak_if_radiative_eV": 0.69, "emission_width_at_300_K_eV": 0.28}}, "structure": {"cell": {"a": 5.444, "c": 10.735}, "sites": [["Be", "2a", 0, 0, 0], ["Cd", "2c", 0, 0.5, 0.25], ["Ge", "2b", 0, 0, 0.5], ["Ge", "2d", 0, 0.5, 0.75], ["P", "8g", 0.2247, 0.2538, 0.8854]], "relaxed_in": "r²SCAN", "starting_structure": "a calculated one from the Open Quantum Materials Database"}, "ground_state": {"method": "r²SCAN", "program": "our DFT code", "energy_above_hull_meV_per_atom": 44, "magnetic_order": "none"}, "notes_on_the_results": {"notes": ["Aligned by the mean electrostatic potential, HSE06's valence-band top lies 0.28 eV below r²SCAN's, and its conduction-band bottom 0.18 eV above r²SCAN's, whose gap is 1.26 eV with the supercell's settings. Unless it is said below, a deep level stays put while those edges move, so its depth changes by that edge's shift.", "The level (0/−2) takes more than one electron at once (negative U), and there the charge −1 lies 0.24 eV higher. At a charge of +1 the hole has a wide orbital made of the band's own states, so that hole's energy is counted from the valence-band top, and moves with it from r²SCAN to HSE06.", "At a charge of −2, its 4 nearest P (at first 2.22 Å away) move about 0.05 Å inwards. At a charge of 0, one P atom nearby moves 2.2 Å, into the empty site, and then has 3 P at 2.25 to 2.30 Å. At a charge of +1, with one unpaired electron and 49% of the atoms' spin on two Ge and one P, one P atom nearby moves 2.2 Å, into the empty site, and then has 3 P at 2.23 to 2.29 Å.", "These energies put the crystal 44 meV per atom above its competing phases of other formulas, so it is taken as level with them, which narrows the chemical potentials' range or fixes them.", "At a charge of −1 the defect can capture a hole from the valence-band top, which frees 0.95 eV. The atoms then rearrange, by 15.1 amu^½ Å in mass-weighted distance, and give 0.26 eV to phonons, so the emission peaks at 0.69 eV. An atom moves by 1.5 Å or more, so that distance is too long if a like site lies nearer. By the forces that set off that motion, the phonons' mean energy is 12 meV, and so the Huang–Rhys factor is 21. That makes the band 0.13 eV wide at half its height in the cold, and 0.28 eV at 300 K. The two states' parabolas cross 0.45 eV up, which is the classical barrier to capture without light. Any error in HSE06's gap passes into these energies. This capture is at the level (0/−1), 0.95 eV above the valence-band top and 0.77 eV below the conduction-band bottom. That isn't among the levels above, since the state at a charge of −1 misses being stable by 0.24 eV where it comes nearest. In that state, with one unpaired electron and 42% of the atoms' spin on five P, its 4 nearest P (at first 2.22 Å away) move about 0.1 Å inwards. One pair of parabolas doesn't describe so long a move, so the phonons' energy, the Huang–Rhys factor and the barrier can't be trusted. In our tests in GaN, this method's emission peaks were 0.15 to 0.9 eV too low.", "With the Fermi level at the valence-band top, Ge on Be's site and a distant vacancy of Ge together cost 0.8 eV less, so there this vacancy may turn into such a pair.", "With the Fermi level at the valence-band top, the formation energy is 1.54 eV at a charge of +2. By these runs that charge is never stable, and in a larger cell the defect may not keep it.", "With the Fermi level less than 0.23 eV below the conduction-band bottom its energy is below zero, so it would form until it had pushed the Fermi level back.", "At a charge of 0 and +1 it has in effect become P on Be's site beside a vacancy of P. No barrier to that change was calculated, so a plain vacancy may persist, with other levels. Only the nearest neighbours are listed, so longer bonds may be left out."], "on_the_method": {"known_error": "This sort of defect wasn't checked systematically, but donors' levels deeper than 0.1 eV were 0.4 eV from measured ones on average, and anion vacancies' 0.6 eV; formation energies were 0.5 eV off for Schottky and Frenkel pairs, nearly all in halides, and a like calculation of neutral oxygen vacancies was 0.8 eV off."}}, "run_times": {"this_property": ["Our DFT code, r²SCAN single point (8 atoms, 75 k-points): 9 s on 4 vCPUs (Intel Xeon Platinum 8259CL).", "Our DFT code, HSE06 single point with band energies (8 atoms, 5×5×5 k-mesh, bands at 4 k-points): 77 s on 16 vCPUs (Intel Xeon).", "Our DFT code, r²SCAN single point with band energies (8 atoms, 128 k-points, bands at 4 k-points): 9 s on 4 vCPUs (Intel Xeon).", "Our DFT code, r²SCAN DFPT Γ-point phonons, permittivity and Born charges with their ground state (8 atoms, 5×5×5 k-mesh, further k-points of its own for the field's response): 23 s on 16 vCPUs (AMD EPYC).", "pydefect, finite-size charge corrections, 15 runs: 1 to 3 s each on 4 vCPUs (AMD EPYC), summing to 32 s.", "Its runs, timed or not, include those on the perfect crystal, and any on an element, but not those behind its hull of competing phases."]}}